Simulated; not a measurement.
{"formula": "Sr3TeO4I2", "space_group": "Amm2", "property": "refractive index and optical absorption", "method": {"name": "r²SCAN by independent particles, moved to HSE06's gap, without excitons, local fields, phonons or spin–orbit coupling", "program": "dft", "known_error": "In our tests on 54 crystals with direct gaps over 1.2 eV, it missed the refractive index measured below the gap by 3% on average, while Abbe numbers were about a quarter too high, and absorption near the edge was often only half the measured."}, "notes": ["Local fields, which are strong in a molecule or a molecular ion, would lower the index most along its bonds, and can halve the birefringence. If p, d or f levels of Te and I form a band edge, spin–orbit coupling mixes them, which can brighten a weak or forbidden transition, though not one that parity forbids, and can shrink the spread between polarisations.", "The remaining notes are on the crystal's structure and ground state.", "The gap in r²SCAN is typically 20 to 30% too narrow, by our tests."], "caution": "Some of these results are doubtful; see the notes after them.", "values": {"refractive_index_at_long_wavelengths": 1.96, "electronic_permittivity": 3.84, "refractive_index_at_589_nm": 2.01, "refractive_index_at_589_nm_by_polarisation": {"along a": 2.04, "along b": 2.04, "along c": 1.94}, "birefringence_at_long_wavelengths": 0.101, "birefringence_at_589_nm": 0.109, "abbe_number": 28, "onset_of_direct_absorption_at_1_per_μm_eV": 4.63, "onset_above_band_gap_eV": 0.38, "onset_of_direct_absorption_at_10_per_μm_eV": 5.15, "direct_absorption_at_589_nm_per_μm": 0, "efficiency_of_an_ideal_solar_cell_0.5_μm_thick_by_direct_absorption_percent": 0.0}, "structure": {"cell": {"a": 5.8, "b": 5.813, "c": 13.831}, "sites": [["Sr", "2a", 0, 0, 0], ["Sr", "2a", 0, 0, 0.3239], ["Sr", "2b", 0.5, 0, 0.5026], ["Te", "2b", 0.5, 0, 0.8533], ["I", "2a", 0, 0, 0.6445], ["I", "2b", 0.5, 0, 0.1561], ["O", "8f", 0.2731, 0.2267, 0.9057]], "relaxed_in": "r²SCAN", "starting_structure": "a calculated one, made by putting other elements into a structure from the Materials Project or the Crystallography Open Database and relaxing it with the learned potential PET-OMat"}, "ground_state": {"method": "r²SCAN", "program": "dft", "energy_above_hull_meV_per_atom": 0, "magnetic_order": "none"}, "notes_on_the_results": {"notes": ["Every transition is moved up by 0.65 eV, which makes the least direct gap 4.59 eV, as in HSE06. The band gap in HSE06 is 4.25 eV, and without phonons nothing is absorbed between the two.", "The transition across r²SCAN's least direct gap, at Γ, is forbidden or nearly so: its Kane energy 2|p|²/m is under 0.01 eV. The first transition at that point whose mean Kane energy is 1 eV or more lies 1.57 eV higher.", "Some polarisation reaches 1 per μm at 4.60 eV, and at 4.72 eV all of them do, a spread of 0.12 eV. By axis, it is first reached at 4.72 eV along a, 4.68 eV along b and 4.60 eV along c.", "Up to 12 eV, the mean ε₂, smoothed by 0.1 eV, has a peak of 7.6 at 7.2 eV.", "Spin–orbit coupling, which is left out, narrows the least direct gap by 0.31 eV, and may move the onsets by as much.", "The onsets share the error of HSE06's gap. In our tests on crystals other than halides to which it gave 4 to 6 eV, HSE06 missed 14 measured band gaps by 0.4 eV on average, nearly always too narrow, and 28 edges of absorption by as much, either way."]}, "run_times": {"this_property": ["HSE06 single point with band energies (10 atoms, 24 k-points, bands at 3 k-points): 17 s on 16 vCPUs (Intel Xeon).", "r²SCAN single point with independent-particle optics (10 atoms, 64 k-points, 32-point k-mesh for the optics, 111 bands, k·p interpolation between the k-points): 83 s on 4 vCPUs (Intel Xeon).", "r²SCAN single point with independent-particle optics (10 atoms, 64 k-points, 1 k-point for the optics, 38 empty bands): 28 s on 4 vCPUs (Intel Xeon).", "Together these used 12 vCPU-minutes."]}}